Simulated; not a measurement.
{"formula": "TiFeCo2", "space_group": "P4/mmm", "property": "electric field gradients and quadrupole couplings", "method": {"name": "r²SCAN", "program": "dft", "known_error": "In our tests on 74 crystals, none a known magnet or with a U, 83 quadrupole couplings lay typically 10% from the measured ones, but small ones can be far off, and in four salts with nearly degenerate d orbitals Fe's Mössbauer splittings were mostly 1.6 to 3 times too large."}, "notes": ["The gradients are for atoms at rest. Vzz is the tensor's principal value of largest size. A coupling is the size of eQVzz/h, for the isotope's tabulated quadrupole moment Q (Stone, IAEA, INDC(NDS)-0833, 2021).", "The gradients are those of the magnetic state, whose order, uneven filling of the orbitals or slight distortion can give a site a gradient or an asymmetry that the structure's symmetry forbids. Where it makes a site's atoms differ, the largest is given. An NQR line leaves out the hyperfine field of that order, which would split it.", "The remaining notes are on the crystal's structure and ground state.", "r²SCAN puts the magnetic metals Cr, Fe and Co too low in energy beside many of their compounds, so one that has been made can seem unstable, most of all where that element is among its competing phases.", "r²SCAN can give a metal moments that are too large, or that the real one lacks, and can choose the wrong order."], "caution": "Some of these results are doubtful; see the notes after them.", "structure": {"cell": {"a": 2.925, "c": 5.797}, "sites": [["Ti", "1a", 0, 0, 0], ["Fe", "1b", 0, 0, 0.5], ["Co", "2h", 0.5, 0.5, 0.2627]], "relaxed_in": "r²SCAN", "starting_structure": "a calculated one from the Alexandria database"}, "values": {"sites": {"Ti": {"Vzz_1e21_V_per_m2": 0.17, "asymmetry": 0.0, "isotope": "49Ti", "quadrupole_coupling_size_MHz": 1.04, "highest_NQR_line_MHz": 0.222}, "Fe": {"Vzz_1e21_V_per_m2": -0.24, "asymmetry": 0.0}, "Co": {"Vzz_1e21_V_per_m2": -1.05, "asymmetry": 0.0, "Vzz_axis": "along c (towards a neighbouring Co)", "isotope": "59Co", "quadrupole_coupling_size_MHz": 10.7, "highest_NQR_line_MHz": 2.29}}}, "ground_state": {"method": "r²SCAN", "program": "dft", "energy_above_hull_meV_per_atom": 13, "magnetic_order": "ferromagnetic"}, "notes_on_the_results": {"notes": ["By Löwdin's projections, Co's d orbitals hold 7.78 electrons, and dxy + dx²−y² − (dxz + dyz)/2 − dz² is −0.01, with z along the axis of Vzz. These counts move charge from anions to cations, so they compare only between sites with like neighbours, and to about 0.03 electron. A positive imbalance makes Vzz more positive, but uneven p orbitals, which aren't counted, often outweigh it.", "At Ti and Fe, a coarser mesh of k-points may change the gradient by up to a quarter, or by 0.04 × 10²¹ V/m² where it is small.", "The remaining notes are on the crystal's structure and ground state.", "Another structure of this formula, one built by analogy with a form of TiMnCo₂, in space group Fm-3m, lies 6 meV per atom below the crystal."]}, "run_times": {"this_property": ["r²SCAN single point with electric field gradients, 2 runs (4 atoms, spin-polarised): 37 s (7,938 k-points) and 85 s (20,384 k-points) on 16 vCPUs (AMD EPYC).", "r²SCAN single point (4 atoms, 4,096 k-points, spin-polarised): 74 s on 4 vCPUs (AMD EPYC).", "Together these used 37 vCPU-minutes."]}}